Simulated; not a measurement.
{"material": "amorphous Ge₁₅Se₇₅Te₁₀", "nominal_atomic_percent": {"Ge": 15.0, "Se": 75.0, "Te": 10.0}, "how_its_cells_were_made": "A learned potential (a NEP) cooled 6 melts of about 100 atoms (starting temperature 1200 K) at 0.7 K/ps, under 0.3 GPa, and another, PET-MAD, annealed them. VASP, in r²SCAN+rVV10 without spin, then relaxed each glass's atoms and volume at 0 K. The melts were cooled under a load, which was chosen to bring six trial glasses near their measured densities. So fast a quench leaves more disorder than a real glass has, and the composition may really crystallise or unmix.", "cell": "Number 5 of 6. One cell's values scatter about the glass's.", "atoms_in_the_cell": {"Ge": 15, "Se": 75, "Te": 10}, "structure": {"method": "A learned potential's quench, last relaxed in r²SCAN+rVV10 by our DFT code.", "cubic_cell_side_angstrom": 14.655, "positions_angstrom": {"Ge": [[9.24, 7.46, 1.77], [0.79, 4.02, 2.87], [8.13, 12.94, 10.48], [12.21, 9.46, 7.72], [9.45, 3.87, 1.54], [3.36, 3.3, 12.45], [12.15, 9.48, 13.11], [13.66, 3.75, 6.39], [3.89, 9.12, 9.23], [9.86, 0.91, 3.19], [14.46, 7.07, 6.12], [10.23, 9.63, 10.11], [4.07, 6.49, 10.75], [7.32, 6.08, 3.49], [0.62, 7.13, 2.53]], "Se": [[11.31, 5.04, 9.86], [4.94, 6.67, 12.98], [11.78, 12.84, 6.42], [2.2, 7.92, 10.37], [8.3, 5.22, 12.11], [14.42, 13.87, 9.49], [2.85, 1.09, 8.9], [10.67, 8.08, 11.88], [10.96, 13.47, 2.91], [0.06, 8.61, 4.33], [11.69, 0.33, 12.98], [0.17, 2.6, 4.67], [4.52, 10.33, 14.3], [5.33, 0.53, 3.38], [4.82, 0.07, 12.47], [9.11, 1.01, 5.45], [2.48, 5.73, 3.06], [12.57, 5.71, 5.65], [2.6, 11.48, 13.74], [1.27, 8.86, 1.03], [7.61, 13.89, 5.59], [0.58, 4.44, 8.06], [6.17, 13.6, 9.22], [11.46, 3.81, 11.95], [10.12, 9.59, 1.28], [0.72, 7.84, 13.59], [1.74, 5.74, 6.48], [10.19, 5.78, 0.35], [0.48, 1.4, 8.92], [10.78, 1.0, 10.81], [6.39, 10.85, 6.7], [5.5, 7.37, 9.05], [0.79, 12.18, 3.13], [14.39, 9.57, 12.35], [7.86, 13.91, 12.67], [12.32, 8.96, 0.78], [3.51, 4.24, 10.25], [6.21, 9.97, 4.46], [14.51, 1.99, 0.07], [0.29, 12.69, 7.55], [12.63, 13.87, 4.51], [7.35, 3.86, 2.68], [1.68, 2.25, 1.53], [5.13, 1.1, 14.54], [6.87, 7.59, 1.7], [3.13, 10.03, 7.16], [2.64, 1.03, 12.15], [5.32, 3.37, 13.81], [4.04, 13.47, 4.44], [5.82, 6.19, 5.32], [12.36, 10.63, 5.65], [12.89, 5.39, 12.89], [11.12, 11.6, 12.86], [12.14, 10.94, 9.57], [13.78, 5.4, 1.87], [12.24, 2.12, 7.34], [9.12, 2.2, 14.52], [8.17, 0.78, 1.49], [13.28, 0.37, 1.27], [3.32, 1.05, 6.6], [9.52, 6.79, 4.03], [7.43, 4.45, 10.03], [4.79, 10.83, 10.64], [4.39, 3.15, 6.14], [10.09, 8.41, 8.05], [6.63, 2.3, 10.72], [1.74, 4.61, 13.57], [3.13, 11.9, 2.96], [8.1, 12.04, 14.12], [7.15, 7.22, 12.41], [8.07, 10.55, 10.54], [12.95, 13.11, 12.51], [14.15, 8.22, 8.16], [11.15, 2.9, 2.95], [10.19, 13.76, 9.59]], "Te": [[4.12, 2.76, 3.66], [10.24, 3.48, 8.26], [4.47, 8.18, 4.46], [2.6, 11.99, 11.06], [14.39, 12.75, 0.87], [0.34, 5.08, 11.47], [6.01, 12.04, 0.84], [2.84, 12.46, 7.82], [8.76, 11.67, 6.44], [6.99, 1.16, 8.37]]}}, "density": {"method": "The volume that VASP's r²SCAN+rVV10 gave after the learned potential's quench.", "known_error": "It was about 4% under the measured density in 32 chalcogenide glasses and films.", "g_per_cm3": 4.37}, "thermal_conductivity": {"method": "Calculated by the harmonic theory of Allen and Feldman, in r²SCAN+rVV10 without spin, by our plane-wave PAW DFT code. That relaxed the cell's atoms again at its volume, to 0.003 eV/Å, and found its force constants by perturbation theory, at 300 eV and Γ. They were interpolated to 4×4×4 wavevectors, with the long-ranged forces of the Born charges. A mode's diffusivity sums its couplings to the others by the heat flux, and we gave that sum's delta function a Gaussian's standard deviation of 0.34 meV, which is four spacings of the lower half of the modes. The modes have Bose–Einstein statistics, and the structure is frozen at every temperature. Anharmonicity, the long free paths of sound waves, any electrons' heat and a film's interfaces are left out.", "known_error": "It usually reads low, and it failed its check on changes. For about 35 chalcogenide glasses and films at room temperature, it gave a median of about 0.75 of the measured value, and 0.6 to 1.15 for eight in ten. Most bulk selenides read about 0.7, as did Ge₂Sb₂Te₅, the best-measured film, while one laboratory's films and two Te-rich glasses mostly read high. It followed the changes among bulk Ge–Ga–Se glasses, but among like tellurides it did worse than assuming none. Other temperatures are unchecked, and many such glasses soften or crystallise below 600 K.", "at_300_k_w_per_m_k": 0.126, "along_x_y_and_z_at_300_k_w_per_m_k": [0.121, 0.138, 0.118], "by_temperature_w_per_m_k": {"100 K": 0.117, "150 K": 0.122, "200 K": 0.124, "250 K": 0.125, "300 K": 0.126, "400 K": 0.126, "500 K": 0.127, "600 K": 0.127}}, "dielectric_response": {"method": "Perturbation theory in r²SCAN+rVV10 by our DFT code, on one shifted k-point, with the ions' part from the harmonic modes at Γ. One soft mode can dominate that part in a cell.", "known_error": "These weren't checked against measurements, and defect levels in a quenched cell's gap can inflate them. In 99 chalcogenide cells the electronic constant was a median 6% above that of a method in VASP, and the static one 9%. In this cell, the program warned that the k-points may be too few for this response.", "electronic_dielectric_constant": 7.31, "static_dielectric_constant": 9.45, "mean_born_charges_e": {"Ge": 2.42, "Se": -0.56, "Te": 0.61}}, "run_times": ["r²SCAN+rVV10 relaxation, perturbation theory with a field and Allen–Feldman sums in our DFT code (100 atoms): 1,197 s on 16 vCPUs (AMD EPYC)."]}